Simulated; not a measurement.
{"formula": "CuO", "space_group": "P4_2/mmc", "property": "the optical frequencies, with the atoms that move in each", "method": {"name": "lattice dynamics at Γ, starting from the crystal as relaxed in BLYP", "program": "our DFT code", "run_in": "BLYP", "as_run": ["Our DFT code calculated the vibrations at Γ by perturbation theory in BLYP, for the relaxed crystal."], "in_general": "The harmonic frequencies at the zone centre of the primitive cell are calculated in the ground state's own method and magnetic order, for a metal or an insulator. They leave out the longitudinal shift, anharmonicity and the rest of the zone, so they can't show that a crystal is stable. Against 15 or more crystals' measurements, r²SCAN's and HSE06's highest frequency was typically 2 or 3% off, more if soft. Our DFT code gives the force constants, or VASP the forces on displaced atoms, from which our own scripts take them. The scripts impose the crystal's symmetry and the acoustic sum rule, and find the modes."}, "notes": ["Our DFT code calculated the vibrations at Γ by perturbation theory in BLYP, for the relaxed crystal."], "structure": {"cell": {"a": 2.993, "c": 5.198}, "sites": [["Cu", "2c", 0, 0.5, 0], ["O", "2e", 0, 0, 0.25]], "relaxed_in": "BLYP", "starting_structure": "a measured one from the Crystallography Open Database"}, "values": {"lowest_optical_vibration_at_Γ_in_cm⁻¹": 174, "highest_vibration_at_Γ_without_the_longitudinal_shift_in_cm⁻¹": 503}, "notes_on_the_results": {"notes": ["Optical vibrations at Γ in cm⁻¹, each with the element that has the largest share of its kinetic energy: 174 (×2, 96% Cu), 269 (×2, 100% O), 270 (100% Cu), 430 (×2, 76% O), 454 (80% O), 503 (100% O).", "Each element's frequency in cm⁻¹, if one of its atoms moved in every primitive cell, all in step, with the other atoms held, as a root mean square over sites and directions: Cu 209 and O 375. That leaves out the forces between an atom and its own copies, the nearest 3.0 Å away, so an atom that moved alone could be far faster. The root mean square of all the frequencies at Γ, with the three acoustic ones as zero, is 304 cm⁻¹."]}, "run_times": {"this_calculation": ["Our DFT code, BLYP DFPT Γ-point phonons with their ground state (4 atoms, 4,356 k-points): 1.7 min on 16 vCPUs (AMD EPYC)."]}}